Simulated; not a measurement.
{"series": "A free film of a compound in the phase tetragonal (P4₂/nmc) with (112) faces, 8 layers of cations thick, at its crystal's own lattice, with 1 × (NH3 taken up) on each face of the cell", "what_changes": "the compound", "about": "These values are gathered from the members' own records, and the series may have further members that aren't given here. A pair of members is compared in the methods that have both. The methods disagree on it if two put it in opposite orders, each by more than any stated margin, and it's otherwise too close to tell if one is within that margin. Signs are counted likewise. A percentage is null where the mean size is within the margin. Agreement between methods doesn't show that they're right.", "quantities": [{"quantity": "the mean surface energy of its two faces, against free NH3 at 0 K, in J/m²", "methods_and_checks": ["Single points, in VASP unless another code is named, on r²SCAN+rVV10 structures that the learned potential PET-MAD searched, at 0 K with static nuclei. One-shot HSE06 is HSE06's energy and levels on r²SCAN+rVV10's orbitals, without self-consistency. r²SCAN+rVV10's adsorption energies of water, with no vibrations, against 10 heats measured on oxides' powders: 39% off on average (our mark is 25%), and 10 are too large in size; the changes between them are 59% off (mark 50%), and 26 of 33 go the right way. This missed our marks. r²SCAN+rVV10's adsorption energies of water and ammonia, with no vibrations, against 6 from thermal desorption off single faces of TiO2 and MgO: 24% off on average (our mark is 25%), and 5 are too large in size; the changes between them are 40% off (mark 50%), and 6 of 6 go the right way. This met our marks. r²SCAN+rVV10's surface energies with water, against 7 measured on powders: 62% off on average (our mark is 25%), and 0 are too large in size; the changes between them are 92% off (mark 50%), and 13 of 17 go the right way. This missed our marks. A search with twice the effort, from another seed, found a lower form, by over 0.02 J/m², in 3 of 34 films with an ending or moved ions that keep their phase. The largest gain was 0.09 J/m², or 8% of their mean surface energy. The records give the forms so found, but a film with no such start may have missed as much."], "members": [{"member": "HfO2", "note": "A film that we count as having left this phase is 0.11 J/m² lower in r²SCAN+rVV10. Any faces with which it leaves its phase are passed over, so its faces needn't be those that it has at other thicknesses. The bare film that its change counts from is only metastable, 0.30 J/m² over one that has left the phase, in r²SCAN+rVV10.", "r²SCAN+rVV10": 1.214, "r²SCAN": 0.991, "PBEsol": 0.936, "LDA": 1.08, "one-shot HSE06": 0.862}, {"member": "ZrO2", "note": "A film that we count as having left this phase is 0.06 J/m² lower in r²SCAN+rVV10. The bare film that its change counts from is only metastable, 0.11 J/m² over one that has left the phase, in r²SCAN+rVV10.", "r²SCAN+rVV10": 1.238, "r²SCAN": 1.04, "PBEsol": 0.948, "LDA": 1.077, "one-shot HSE06": 0.923}, {"member": "Hf0.5Zr0.5O2", "note": "A film that we count as having left this phase is 0.13 J/m² lower in r²SCAN+rVV10. Any faces with which it leaves its phase are passed over, so its faces needn't be those that it has at other thicknesses.", "r²SCAN+rVV10": 1.213, "r²SCAN": 1.003, "PBEsol": 0.931, "LDA": 1.069, "one-shot HSE06": 0.881}], "agreement": {"margin": 0.02, "all methods": {"on_each_member's_sign": {"agree": 3, "disagree": 0}, "on_each_pair's_order": {"agree": 0, "disagree": 0, "too_close_to_tell": 3}}, "r²SCAN against r²SCAN+rVV10": {"on_each_member's_sign": {"agree": 3, "disagree": 0}, "on_each_pair's_order": {"agree": 2, "disagree": 0, "too_close_to_tell": 1}, "mean_difference": -0.21, "mean_absolute_difference_as_percent_of_the_mean_size": 17.2, "mean_absolute_difference_in_changes_between_members_as_percent_of_their_mean_size": null}, "PBEsol against r²SCAN+rVV10": {"on_each_member's_sign": {"agree": 3, "disagree": 0}, "on_each_pair's_order": {"agree": 0, "disagree": 0, "too_close_to_tell": 3}, "mean_difference": -0.283, "mean_absolute_difference_as_percent_of_the_mean_size": 23.2, "mean_absolute_difference_in_changes_between_members_as_percent_of_their_mean_size": null}, "LDA against r²SCAN+rVV10": {"on_each_member's_sign": {"agree": 3, "disagree": 0}, "on_each_pair's_order": {"agree": 0, "disagree": 0, "too_close_to_tell": 3}, "mean_difference": -0.146, "mean_absolute_difference_as_percent_of_the_mean_size": 12.0, "mean_absolute_difference_in_changes_between_members_as_percent_of_their_mean_size": null}, "one-shot HSE06 against r²SCAN+rVV10": {"on_each_member's_sign": {"agree": 3, "disagree": 0}, "on_each_pair's_order": {"agree": 2, "disagree": 0, "too_close_to_tell": 1}, "mean_difference": -0.333, "mean_absolute_difference_as_percent_of_the_mean_size": 27.3, "mean_absolute_difference_in_changes_between_members_as_percent_of_their_mean_size": null}}}, {"quantity": "the film's energy over the compound's usual crystal, against free NH3 at 0 K, in meV per cation", "methods_and_checks": ["Single points, in VASP unless another code is named, on r²SCAN+rVV10 structures that the learned potential PET-MAD searched, at 0 K with static nuclei. One-shot HSE06 is HSE06's energy and levels on r²SCAN+rVV10's orbitals, without self-consistency. r²SCAN+rVV10's adsorption energies of water, with no vibrations, against 10 heats measured on oxides' powders: 39% off on average (our mark is 25%), and 10 are too large in size; the changes between them are 59% off (mark 50%), and 26 of 33 go the right way. This missed our marks. r²SCAN+rVV10's adsorption energies of water and ammonia, with no vibrations, against 6 from thermal desorption off single faces of TiO2 and MgO: 24% off on average (our mark is 25%), and 5 are too large in size; the changes between them are 40% off (mark 50%), and 6 of 6 go the right way. This met our marks. r²SCAN+rVV10's surface energies with water, against 7 measured on powders: 62% off on average (our mark is 25%), and 0 are too large in size; the changes between them are 92% off (mark 50%), and 13 of 17 go the right way. This missed our marks. A search with twice the effort, from another seed, found a lower form, by over 0.02 J/m², in 3 of 34 films with an ending or moved ions that keep their phase. The largest gain was 0.09 J/m², or 8% of their mean surface energy. The records give the forms so found, but a film with no such start may have missed as much."], "members": [{"member": "HfO2", "note": "A film that we count as having left this phase is 0.11 J/m² lower in r²SCAN+rVV10. Any faces with which it leaves its phase are passed over, so its faces needn't be those that it has at other thicknesses. The bare film that its change counts from is only metastable, 0.30 J/m² over one that has left the phase, in r²SCAN+rVV10.", "r²SCAN+rVV10": 472.1, "r²SCAN": 428.7, "PBEsol": 400.4, "LDA": 421.1, "one-shot HSE06": 400.0}, {"member": "ZrO2", "note": "A film that we count as having left this phase is 0.06 J/m² lower in r²SCAN+rVV10. The bare film that its change counts from is only metastable, 0.11 J/m² over one that has left the phase, in r²SCAN+rVV10.", "r²SCAN+rVV10": 418.0, "r²SCAN": 380.0, "PBEsol": 352.1, "LDA": 365.4, "one-shot HSE06": 363.0}, {"member": "Hf0.5Zr0.5O2", "note": "A film that we count as having left this phase is 0.13 J/m² lower in r²SCAN+rVV10. Any faces with which it leaves its phase are passed over, so its faces needn't be those that it has at other thicknesses.", "r²SCAN+rVV10": 441.9, "r²SCAN": 401.0, "PBEsol": 373.1, "LDA": 390.4, "one-shot HSE06": 377.9}], "agreement": {"margin": 3.0, "all methods": {"on_each_member's_sign": {"agree": 3, "disagree": 0}, "on_each_pair's_order": {"agree": 3, "disagree": 0}}, "r²SCAN against r²SCAN+rVV10": {"on_each_member's_sign": {"agree": 3, "disagree": 0}, "on_each_pair's_order": {"agree": 3, "disagree": 0}, "mean_difference": -40.8, "mean_absolute_difference_as_percent_of_the_mean_size": 9.2, "mean_absolute_difference_in_changes_between_members_as_percent_of_their_mean_size": 10.0}, "PBEsol against r²SCAN+rVV10": {"on_each_member's_sign": {"agree": 3, "disagree": 0}, "on_each_pair's_order": {"agree": 3, "disagree": 0}, "mean_difference": -68.8, "mean_absolute_difference_as_percent_of_the_mean_size": 15.5, "mean_absolute_difference_in_changes_between_members_as_percent_of_their_mean_size": 10.7}, "LDA against r²SCAN+rVV10": {"on_each_member's_sign": {"agree": 3, "disagree": 0}, "on_each_pair's_order": {"agree": 3, "disagree": 0}, "mean_difference": -51.7, "mean_absolute_difference_as_percent_of_the_mean_size": 11.6, "mean_absolute_difference_in_changes_between_members_as_percent_of_their_mean_size": 3.0}, "one-shot HSE06 against r²SCAN+rVV10": {"on_each_member's_sign": {"agree": 3, "disagree": 0}, "on_each_pair's_order": {"agree": 3, "disagree": 0}, "mean_difference": -63.7, "mean_absolute_difference_as_percent_of_the_mean_size": 14.3, "mean_absolute_difference_in_changes_between_members_as_percent_of_their_mean_size": 31.6}}}, {"quantity": "the film's gap, in eV", "methods_and_checks": ["Single points, in VASP unless another code is named, on r²SCAN+rVV10 structures that the learned potential PET-MAD searched, at 0 K with static nuclei. One-shot HSE06 is HSE06's energy and levels on r²SCAN+rVV10's orbitals, without self-consistency. The crystals' ionisation energies in HSE06, one-shot or self-consistent, against 9 from photoemission on oxides and GaN: 7% off on average (our mark is 10%), and 3 are too large in size; the changes between them are 71% off (mark 50%), and 24 of 27 go the right way. This missed our marks. A search with twice the effort, from another seed, found a lower form, by over 0.02 J/m², in 3 of 34 films with an ending or moved ions that keep their phase. The largest gain was 0.09 J/m², or 8% of their mean surface energy. The records give the forms so found, but a film with no such start may have missed as much. With hydrogen on the faces, the levels depend on which of several nearly tied arrangements is lowest. In 33 of our first 94 watered films with several forms, those within 0.1 eV of each other differed by over 0.5 eV in the vacuum's step, and by up to 1.9 eV, or 30% of an ionisation energy. One-shot gaps are wider than self-consistent ones by 10% in TiO2, 32% in CeO2, and within 5% of them in our other compounds that had both."], "members": [{"member": "HfO2", "note": "A film that we count as having left this phase is 0.11 J/m² lower in r²SCAN+rVV10. Any faces with which it leaves its phase are passed over, so its faces needn't be those that it has at other thicknesses. The bare film that its change counts from is only metastable, 0.30 J/m² over one that has left the phase, in r²SCAN+rVV10.", "r²SCAN+rVV10": 3.97, "one-shot HSE06": 5.12}, {"member": "ZrO2", "note": "A film that we count as having left this phase is 0.06 J/m² lower in r²SCAN+rVV10. The bare film that its change counts from is only metastable, 0.11 J/m² over one that has left the phase, in r²SCAN+rVV10.", "r²SCAN+rVV10": 3.71, "one-shot HSE06": 4.89}, {"member": "Hf0.5Zr0.5O2", "note": "A film that we count as having left this phase is 0.13 J/m² lower in r²SCAN+rVV10. Any faces with which it leaves its phase are passed over, so its faces needn't be those that it has at other thicknesses.", "r²SCAN+rVV10": 3.54, "one-shot HSE06": 4.68}], "agreement": {"margin": 0.05, "one-shot HSE06 against r²SCAN+rVV10": {"on_each_member's_sign": {"agree": 3, "disagree": 0}, "on_each_pair's_order": {"agree": 3, "disagree": 0}, "mean_difference": 1.16, "mean_absolute_difference_as_percent_of_the_mean_size": 30.9, "mean_absolute_difference_in_changes_between_members_as_percent_of_their_mean_size": 9.3}}}, {"quantity": "the crystal's ionisation energy through the film's faces, as their mean, in eV", "methods_and_checks": ["Single points, in VASP unless another code is named, on r²SCAN+rVV10 structures that the learned potential PET-MAD searched, at 0 K with static nuclei. One-shot HSE06 is HSE06's energy and levels on r²SCAN+rVV10's orbitals, without self-consistency. The crystals' ionisation energies in HSE06, one-shot or self-consistent, against 9 from photoemission on oxides and GaN: 7% off on average (our mark is 10%), and 3 are too large in size; the changes between them are 71% off (mark 50%), and 24 of 27 go the right way. This missed our marks. A search with twice the effort, from another seed, found a lower form, by over 0.02 J/m², in 3 of 34 films with an ending or moved ions that keep their phase. The largest gain was 0.09 J/m², or 8% of their mean surface energy. The records give the forms so found, but a film with no such start may have missed as much. With hydrogen on the faces, the levels depend on which of several nearly tied arrangements is lowest. In 33 of our first 94 watered films with several forms, those within 0.1 eV of each other differed by over 0.5 eV in the vacuum's step, and by up to 1.9 eV, or 30% of an ionisation energy. One-shot gaps are wider than self-consistent ones by 10% in TiO2, 32% in CeO2, and within 5% of them in our other compounds that had both."], "members": [{"member": "HfO2", "note": "A film that we count as having left this phase is 0.11 J/m² lower in r²SCAN+rVV10. Any faces with which it leaves its phase are passed over, so its faces needn't be those that it has at other thicknesses. The bare film that its change counts from is only metastable, 0.30 J/m² over one that has left the phase, in r²SCAN+rVV10.", "r²SCAN+rVV10": 7.35, "one-shot HSE06": 8.06}, {"member": "ZrO2", "note": "A film that we count as having left this phase is 0.06 J/m² lower in r²SCAN+rVV10. The bare film that its change counts from is only metastable, 0.11 J/m² over one that has left the phase, in r²SCAN+rVV10.", "r²SCAN+rVV10": 7.44, "one-shot HSE06": 8.16}, {"member": "Hf0.5Zr0.5O2", "note": "A film that we count as having left this phase is 0.13 J/m² lower in r²SCAN+rVV10. Any faces with which it leaves its phase are passed over, so its faces needn't be those that it has at other thicknesses.", "r²SCAN+rVV10": 7.32, "one-shot HSE06": 8.02}], "agreement": {"margin": 0.05, "one-shot HSE06 against r²SCAN+rVV10": {"on_each_member's_sign": {"agree": 3, "disagree": 0}, "on_each_pair's_order": {"agree": 2, "disagree": 0, "too_close_to_tell": 1}, "mean_difference": 0.71, "mean_absolute_difference_as_percent_of_the_mean_size": 9.6, "mean_absolute_difference_in_changes_between_members_as_percent_of_their_mean_size": 16.7}}}, {"quantity": "the energy of the change from the bare film, against free NH3 at 0 K, in eV for each (NH3 taken up)", "methods_and_checks": ["Single points, in VASP unless another code is named, on r²SCAN+rVV10 structures that the learned potential PET-MAD searched, at 0 K with static nuclei. One-shot HSE06 is HSE06's energy and levels on r²SCAN+rVV10's orbitals, without self-consistency. r²SCAN+rVV10's adsorption energies of water, with no vibrations, against 10 heats measured on oxides' powders: 39% off on average (our mark is 25%), and 10 are too large in size; the changes between them are 59% off (mark 50%), and 26 of 33 go the right way. This missed our marks. r²SCAN+rVV10's adsorption energies of water and ammonia, with no vibrations, against 6 from thermal desorption off single faces of TiO2 and MgO: 24% off on average (our mark is 25%), and 5 are too large in size; the changes between them are 40% off (mark 50%), and 6 of 6 go the right way. This met our marks. r²SCAN+rVV10's surface energies with water, against 7 measured on powders: 62% off on average (our mark is 25%), and 0 are too large in size; the changes between them are 92% off (mark 50%), and 13 of 17 go the right way. This missed our marks. A search with twice the effort, from another seed, found a lower form, by over 0.02 J/m², in 3 of 34 films with an ending or moved ions that keep their phase. The largest gain was 0.09 J/m², or 8% of their mean surface energy. The records give the forms so found, but a film with no such start may have missed as much."], "members": [{"member": "HfO2", "note": "A film that we count as having left this phase is 0.11 J/m² lower in r²SCAN+rVV10. Any faces with which it leaves its phase are passed over, so its faces needn't be those that it has at other thicknesses. The bare film that its change counts from is only metastable, 0.30 J/m² over one that has left the phase, in r²SCAN+rVV10.", "r²SCAN+rVV10": -1.983, "r²SCAN": -1.913, "PBEsol": -1.742, "LDA": -1.889, "one-shot HSE06": -1.887}, {"member": "ZrO2", "note": "A film that we count as having left this phase is 0.06 J/m² lower in r²SCAN+rVV10. The bare film that its change counts from is only metastable, 0.11 J/m² over one that has left the phase, in r²SCAN+rVV10.", "r²SCAN+rVV10": -1.549, "r²SCAN": -1.421, "PBEsol": -1.425, "LDA": -1.755, "one-shot HSE06": -1.407}], "agreement": {"margin": 0.03, "all methods": {"on_each_member's_sign": {"agree": 2, "disagree": 0}, "on_each_pair's_order": {"agree": 1, "disagree": 0}}, "r²SCAN against r²SCAN+rVV10": {"on_each_member's_sign": {"agree": 2, "disagree": 0}, "on_each_pair's_order": {"agree": 1, "disagree": 0}, "mean_difference": 0.099, "mean_absolute_difference_as_percent_of_the_mean_size": 5.6, "mean_absolute_difference_in_changes_between_members_as_percent_of_their_mean_size": 13.4}, "PBEsol against r²SCAN+rVV10": {"on_each_member's_sign": {"agree": 2, "disagree": 0}, "on_each_pair's_order": {"agree": 1, "disagree": 0}, "mean_difference": 0.182, "mean_absolute_difference_as_percent_of_the_mean_size": 10.3, "mean_absolute_difference_in_changes_between_members_as_percent_of_their_mean_size": 27.0}, "LDA against r²SCAN+rVV10": {"on_each_member's_sign": {"agree": 2, "disagree": 0}, "on_each_pair's_order": {"agree": 1, "disagree": 0}, "mean_difference": -0.056, "mean_absolute_difference_as_percent_of_the_mean_size": 8.5, "mean_absolute_difference_in_changes_between_members_as_percent_of_their_mean_size": 69.1}, "one-shot HSE06 against r²SCAN+rVV10": {"on_each_member's_sign": {"agree": 2, "disagree": 0}, "on_each_pair's_order": {"agree": 1, "disagree": 0}, "mean_difference": 0.119, "mean_absolute_difference_as_percent_of_the_mean_size": 6.7, "mean_absolute_difference_in_changes_between_members_as_percent_of_their_mean_size": 10.6}}}, {"quantity": "the mean surface stress, in N/m", "methods_and_checks": ["Single points, in VASP unless another code is named, on r²SCAN+rVV10 structures that the learned potential PET-MAD searched, at 0 K with static nuclei. One-shot HSE06 is HSE06's energy and levels on r²SCAN+rVV10's orbitals, without self-consistency. It hasn't been checked against measurements. A search with twice the effort, from another seed, found a lower form, by over 0.02 J/m², in 3 of 34 films with an ending or moved ions that keep their phase. The largest gain was 0.09 J/m², or 8% of their mean surface energy. The records give the forms so found, but a film with no such start may have missed as much."], "members": [{"member": "HfO2", "note": "A film that we count as having left this phase is 0.11 J/m² lower in r²SCAN+rVV10. Any faces with which it leaves its phase are passed over, so its faces needn't be those that it has at other thicknesses. The bare film that its change counts from is only metastable, 0.30 J/m² over one that has left the phase, in r²SCAN+rVV10.", "r²SCAN+rVV10": 0.37}, {"member": "ZrO2", "note": "A film that we count as having left this phase is 0.06 J/m² lower in r²SCAN+rVV10. The bare film that its change counts from is only metastable, 0.11 J/m² over one that has left the phase, in r²SCAN+rVV10.", "r²SCAN+rVV10": 0.48}, {"member": "Hf0.5Zr0.5O2", "note": "A film that we count as having left this phase is 0.13 J/m² lower in r²SCAN+rVV10. Any faces with which it leaves its phase are passed over, so its faces needn't be those that it has at other thicknesses.", "r²SCAN+rVV10": 0.42}]}]}